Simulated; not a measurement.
{"formula": "La", "space_group": "P6_3/mmc", "property": "dilute substitutional solute", "of": {"solute": "S"}, "method": {"name": "r²SCAN supercell, relaxed in a fixed cell and corrected for its strain", "program": "dft", "known_error": "In pure non-magnetic metals, plain r²SCAN missed 22 measured heats of solution by 0.13 eV on average and up to 0.5, 32 changes of volume by 0.6 Å³ and up to 3.8, with transition metals' the worst, and 18 bindings with a vacancy by 0.07 eV and up to 0.2, and all three heats at saturation were 0.3 to 0.7 eV too high."}, "notes": ["Those differ slightly, which adds to the error of any difference between the runs, and can by itself fail a check.", "One atom of S took the place of one of La in a supercell of 48 atoms that repeats every 12.0 Å, and the atoms were relaxed in the fixed cell. Each of two unlike sites was calculated.", "An element's sites are numbered in the order in which the structure lists them."], "structure": {"cell": {"a": 3.782, "c": 12.036}, "sites": [["La", "2a", 0, 0, 0], ["La", "2c", "1/3", "2/3", 0.25]], "relaxed_in": "r²SCAN", "starting_structure": "a measured one from the Crystallography Open Database"}, "values": {"heat_of_solution_from_its_element_eV": null, "heat_of_solution_at_saturation_eV": null, "change_of_volume_Å3_per_solute_atom": null, "strongest_binding_with_a_neighbouring_vacancy_eV": null}, "ground_state": {"method": "r²SCAN", "program": "dft", "energy_above_hull_meV_per_atom": 0, "magnetic_order": "none"}, "notes_on_the_results": {"notes": ["With the S on La2 or La1, a check fails. The crystal itself has a lower form, into which the defect lets it relax. With the atom put back, the supercell of 48 atoms relaxes to 4 meV per atom under the crystal, or 0.21 eV in all. There La has moved furthest, by 0.33 Å, and to within 0.1 Å the space group is P-62m. In a metal, so small a gain may come from the sampling of k-points. With a lone vacancy of La1, a check fails. One La lies 9.7 Å away, about as far as the supercell reaches, yet its bond to one La, which is 8.9 Å from the defect, goes from 3.78 to 3.51 Å. So the distortion may be that of the defect and its copies together, and a lone one's may differ. The crystal itself has a lower form, into which the defect lets it relax. With the atom put back, the supercell of 48 atoms relaxes to 5 meV per atom under the crystal, or 0.24 eV in all. There La has moved furthest, by 0.30 Å, and to within 0.1 Å the space group is P6_3/m. In a metal, so small a gain may come from the sampling of k-points. So the numbers below are only as calculated, and none counts as a value.", "Its heat of solution on La2 is −2.31 eV, counted from orthorhombic S₈ (space group Fddd), so dissolving it gives off heat. The heat would be −2.25 eV on La1. At saturation the heat on La2 is 2.56 eV, with a chemical potential, counted from the element at 0 K, of −4.87 eV for S, in equilibrium with solid LaS from the Materials Project. The higher the heat at saturation, the less dissolves.", "With the S on La2, relaxing moves the nearest atoms: 12 La by between 0.71 Å inwards and 0.63 Å outwards. The S ends 0.67 Å off the site, and as nearest neighbours has 7 La at 2.98 to 3.56 Å. By the cell's stress and the host's bulk modulus, each atom of S would shrink the crystal by 30.6 Å³, or 82% of a mean atom's volume. For the fixed cell's strain, 0.02 eV has been taken off its energy there. For a large misfit, larger cells changed the heats by up to 0.2 eV in our three tests, and may change them by more. One La lies 8.3 Å away, about as far as the supercell reaches, yet its bond to one La, which is 6.4 Å from the defect, goes from 4.14 to 4.27 Å. So the distortion may be that of the defect and its copies together, and a lone one's may differ. The solute is set against the supercell relaxed without it, which lies 0.21 eV under the undistorted crystal. This state has no moments, and no run started with one on the solute.", "Its binding energy with a vacancy of La2 at 3.78 Å is 1.04 eV, so they attract. There the S, which is on La2, moves 0.22 Å towards the empty site. With other neighbours it is 0.53 eV for La1 at 3.72 Å. Each is counted from the solute and the vacancy in cells of their own, with every cell corrected for its strain. A lone vacancy takes 1.43 eV on La2 and 1.52 eV on La1. Each cell is also set against the host as that relaxes once the cell's defects are undone. Against the undistorted host, the binding of 1.04 eV would be 0.85 eV. In the cell that gives the binding of 1.04 eV, one La lies 8.3 Å away, about as far as the supercell reaches, yet its bond to one La, which is 6.4 Å from the defect, goes from 4.12 to 4.32 Å. So the distortion may be that of the defect and its copies together, and a lone one's may differ. No binding was calculated with the S on La1, where its heat is within 0.1 eV of the lowest.", "No site between the atoms was calculated. Each cell was relaxed again after the S, or a lone vacancy's neighbour, had been pushed 0.3 Å off its place, so that no symmetry could hold it. That lowered the cell's energy by 0.38 eV for the lone S on La2, 0.43 eV for the lone S on La1, 0.24 eV for the lone vacancy of La1 and 0.34 eV for the lone vacancy of La2, and the results above are for those forms. A lower form may still have been missed. Zero-point motion and the entropy of vibrations are left out."]}, "run_times": {"this_property": ["Choice of a supercell: 3 s on 16 vCPUs (Intel Xeon).", "r²SCAN single point, 3 runs (4 atoms, 1,500 k-points): 8 to 15 s each on 4 vCPUs (AMD EPYC), summing to 37 s.", "r²SCAN single point, 2 runs (47 atoms, 5×5×5 k-mesh): 2.0 to 3.0 min each on 16 vCPUs (AMD EPYC).", "r²SCAN relaxation in a fixed cell, 14 runs (12 k-points): from 23 s (48 atoms, 3 steps) to 5.9 min (48 atoms, 15 steps) on 16 vCPUs (AMD EPYC), summing to 38 min.", "r²SCAN single point, 6 runs (5×5×5 k-mesh): from 88 s (48 atoms) to 5.7 min (47 atoms) on 16 vCPUs (AMD EPYC), summing to 22 min.", "r²SCAN single point, 9 runs (5×5×5 k-mesh): from 26 min (48 atoms) to 69 min (47 atoms) on 16 vCPUs (AMD EPYC), summing to 7.6 h.", "r²SCAN relaxation in a fixed cell, 8 runs (12 k-points): from 34 s (48 atoms, 3 steps) to 6.5 min (47 atoms, 12 steps) on 16 vCPUs (AMD EPYC), summing to 26 min.", "Together these used 146 vCPU-hours.", "Its runs, timed or not, include those on the perfect crystal, but not any shared ones behind its elements' energies and its competing phases."]}}